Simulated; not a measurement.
{"formula": "Na2SnBr5", "space_group": "Cmcm", "property": "electric field gradients and quadrupole couplings", "method": {"name": "r²SCAN+rVV10", "program": "dft", "known_error": "In our tests on 74 crystals, 83 quadrupole couplings of various elements lay typically 10% from the measured ones, and within 25% four times in five, though small ones can be far off."}, "notes": ["The gradients are for atoms at rest. Vzz is the tensor's principal value of largest size. A coupling is the size of eQVzz/h, for the isotope's tabulated quadrupole moment Q (Stone, IAEA, INDC(NDS)-0833, 2021). A site's number counts its element's sites in the structure's order.", "Spin–orbit coupling is left out, which can move the gradients at and beside Sn. In our tests it moved some heavy elements' by next to nothing, and Bi's in Bi₂Se₃ by over half."], "caution": "Some of these results are doubtful; see the notes after them.", "values": {"sites": {"Na": {"Vzz_1e21_V_per_m2": -0.49, "asymmetry": 0.95, "isotope": "23Na", "quadrupole_coupling_size_MHz": 1.23, "highest_NQR_line_MHz": 0.702}, "Sn": {"Vzz_1e21_V_per_m2": 10.8, "asymmetry": 0.02}, "Br1": {"Vzz_1e21_V_per_m2": 41.1, "asymmetry": 0.06, "Vzz_axis": "along a (towards a neighbouring Sn)", "isotope": "79Br", "quadrupole_coupling_size_MHz": 307, "highest_NQR_line_MHz": 154}, "Br2": {"Vzz_1e21_V_per_m2": 32.5, "asymmetry": 0.13, "Vzz_axis": "towards a neighbouring Sn", "isotope": "79Br", "quadrupole_coupling_size_MHz": 242, "highest_NQR_line_MHz": 122}, "Br3": {"Vzz_1e21_V_per_m2": 19.8, "asymmetry": 0.36, "Vzz_axis": "towards a neighbouring Sn", "isotope": "79Br", "quadrupole_coupling_size_MHz": 148, "highest_NQR_line_MHz": 75.6}}}, "structure": {"cell": {"a": 5.638, "b": 13.753, "c": 13.652}, "sites": [["Na", "8f", 0, 0.1631, 0.0643], ["Sn", "4c", 0, 0.813, 0.25], ["Br", "4c", 0, 0.2912, 0.25], ["Br", "8f", 0, 0.0499, 0.6134], ["Br", "8f", 0, 0.3236, 0.5926]], "relaxed_in": "r²SCAN+rVV10", "starting_structure": "a calculated one from the Alexandria database"}, "ground_state": {"method": "r²SCAN+rVV10", "program": "dft", "energy_above_hull_meV_per_atom": 94, "magnetic_order": "none"}, "notes_on_the_results": {"notes": ["By Löwdin's projections, Br1's p orbital along the axis of Vzz holds 1.54 electrons, and the two across it 1.93 each on average; Br2's p orbital along the axis of Vzz holds 1.60 electrons, and the two across it 1.93 each on average; Br3's p orbital along the axis of Vzz holds 1.70 electrons, and the two across it 1.92 each on average. These counts move charge from anions to cations, so they compare only between sites with like neighbours, and to about 0.03 electron. In our tests such counts followed large changes of a gradient, but not always those of about 10%.", "At Na and Sn, a coarser mesh of k-points may change the gradient by up to a quarter, or by 0.04 × 10²¹ V/m² where it is small.", "Where the asymmetry is near 1, Vzz's sign and axis say little.", "The remaining notes are on the crystal's structure and ground state.", "In our runs, under 1% of the halogen-rich crystals that began from a measured structure were metals without moments. So the real crystal may distort, split its valences or take moments, and have a gap, though HSE06 seldom opened one in such a metal's own structure."]}, "run_times": {"this_property": ["r²SCAN+rVV10 single point with electric field gradients, 2 runs (16 atoms): 8 s (180 k-points) and 26 s (384 k-points) on 16 vCPUs.", "r²SCAN+rVV10 single point (16 atoms, 180 k-points): 20 s on 16 vCPUs (Intel Xeon).", "Together these used 14 vCPU-minutes."]}}